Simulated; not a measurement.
{"formula": "Sr2Cu2TeO6Br2", "space_group": "P2_1/c", "property": "altermagnetism and spin splitting", "method": {"name": "r²SCAN+U (U = 3 eV on Cu)", "program": "dft", "known_error": "Its classing of a given order agreed with a second analysis for all 137 antiferromagnets in our tests, so it is as sure as the calculated order and structure."}, "notes": ["The values leave out spin–orbit coupling.", "The remaining notes are on the crystal's structure and ground state.", "In our tests on ten oxides and oxychlorides of divalent Cu, the gap in r²SCAN with a U missed measured ones by 0.4 eV on average, and was from 1.0 too narrow to 0.4 too wide.", "r²SCAN+U can choose the wrong magnetic order, or give one to a crystal that really has none."], "structure": {"cell": {"a": 9.47, "b": 5.205, "c": 9.401, "beta": 95.13}, "sites": [["Sr", "4e", 0.276, 0.103, 0.6824], ["Cu", "4e", 0.0801, 0.5159, 0.865], ["Te", "2a", 0, 0, 0], ["Br", "4e", 0.3874, 0.6126, 0.8368], ["O", "4e", 0.0342, 0.164, 0.1861], ["O", "4e", 0.1159, 0.7032, 0.0461], ["O", "4e", 0.1623, 0.1877, 0.9421]], "relaxed_in": "r²SCAN+U (U = 3 eV on Cu)", "starting_structure": "a measured one from the Crystallography Open Database"}, "values": {"is_altermagnet": false, "largest_spin_moment_within_a_sphere_μB": 0.68, "best_other_order_less_best_altermagnet_meV_per_magnetic_atom": -9.0}, "ground_state": {"method": "r²SCAN+U", "program": "dft", "energy_above_hull_meV_per_atom": 0, "magnetic_order": "antiferromagnetic"}, "notes_on_the_results": {"notes": ["In the calculated order, spins are opposed in all of the Cu–Cu pairs at 3.08 Å and in all at 3.63 Å. The real crystal's pattern can be another.", "It isn't an altermagnet, since an inversion takes one spin's atoms to the other's, which makes the two spins' bands the same at every k-point. Of the orders that were searched, the best altermagnet lies 9 meV per Cu higher. That compares the best order of each sort on the structure and k-points of the search's rougher runs, and so leaves out what each gains by relaxing."]}}